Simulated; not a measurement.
{"series": "O₂ molecules in amorphous Ga₂O₃", "what_changes": "the site", "about": "These values are gathered from the members' own records, and the series may have further members that aren't given here. A pair of members is compared in the methods that have both. The methods disagree on it if two put it in opposite orders, each by more than any stated margin, and it's otherwise too close to tell if one is within that margin. Signs are counted likewise. A percentage is null where the mean size is within the margin. Agreement between methods doesn't show that they're right.", "quantities": [{"quantity": "the barrier of the lowest hop found at charge 0 (O₂ moves to another place), in eV", "methods_and_checks": ["Plane-wave PAW DFT in our DFT code, in periodic amorphous cells of about 72 metal atoms that a learned potential quenched and r²SCAN relaxed. r²SCAN found the structures, and the hybrids are single points there. DD-PBE0 has 1/ε∞ of exact exchange, and HISS is a double range-separated hybrid. Each site is an O that was chosen beside its cell's widest void. \"HSE06, relaxed\" is no single point, but has each structure converged again in HSE06. At each charge DFT relaxed starting structures about the site. Where a first round of those gave a form of the wanted sort, with an even number of electrons, a learned potential proposed more. The lowest form of that sort was taken, which needn't be the lowest in the cell. Where hops were searched, it then settled, step by step, into any lower minimum that it reaches with its charge kept, either over less than 0.2 eV or, if that minimum is no hop away, by a way no higher than its lowest hop. The film wasn't annealed about it. The two added O stay bonded: as a molecule at 0, a superoxide at −1 and a peroxide at −2. Unlike other even forms, the molecule was relaxed with spin, as a triplet, and has to keep at least 1.4 of its spin of 2 on its own atoms. Two separate added O may lie lower, and so may the charge −4, as two oxide ions. The first starts lay within about 3.5 Å of the chosen O, and were followed wherever they relaxed to. No dispersion correction was added, which would lower a molecule's energy in the film. Its turning and rattling are treated as harmonic vibrations, which is crude in a wide void. A hop moves the defect by over 1.5 Å, or changes which anions are bonded to each other. It keeps its charge all the way, and in r²SCAN has a barrier back of at least 0.15 eV. Ways on which the charge leaves for a band weren't aimed at, and don't count. A hop may only cross the void that it's in, and leaving that can take several times as much, so the lowest doesn't show how mobile it is. It starts beside its cell's widest void, so the barriers to leaving that are probably higher than those between narrower places. Only the triplet's moves to other voids were aimed at, and at most sites only to those in which the molecule has at least 1.6 of its spin. That shuts out narrow voids, and any where it shares its spin with the film's O. A way counts if it keeps 1.4 at every minimum, though it may have less at a saddle. Splitting, or bonding to the film's O as a singlet, may be easier. A hop's barrier is r²SCAN's highest saddle over the start, with no zero-point energy or correction for images. Where it has several, those within 0.1 eV of that one were tested too, and some lower ones, as where its prefactor is large. Its rate adds the waiting time over any of them that lengthens the wait by a quarter or more in some method. An untested one may still be the slowest. A rate is along that one way, and counts no time in any minimum but the start. A hop's end may fall further. A single hop may be undone, so these aren't the activation energies of diffusion. A hop is a site's lowest of its sort in r²SCAN, even where the defect would sooner ionise. A site has no value where none of that sort was converged, and may have none where its search suggests a lower one, so those that have one needn't be typical. Nor has it one in a method in which the hop is shallow, with a filled level at its start or a counted saddle over the conduction edge or within 0.3 eV of it. Of a site's hops that end with the same sort of bonds among anions, only the lowest counts, and none does where a lower way was left unjoined. At 14 sites of seven such defects in two compositions, r²SCAN's search was repeated with about twice the starts and paths. Two, of F and Cl in an O's place, found lower starts and hadn't ended. Of the others' 14 lowest barriers, eight stayed within 0.05 eV, and six fell, by 3 to 23%, so a lower hop is often missed. Converged again in cells four times as large, in r²SCAN at the lower cutoff, 13 barriers moved by 0.06 eV (root mean square; 4% of their mean), and one of them by about 20%. Another, which moves 26 atoms, didn't converge there. At the same structures, 94 r²SCAN barriers, none of them O₂'s, differed in VASP by 0.05 eV (root mean square; 4% of their mean), and the oxide ion's by 9%. Against the RPA at the same structures, 131 barriers of F, Cl, N₂ and the oxide ion differed by 8% in r²SCAN, 4% in HSE06, 5% in DD-PBE0 and 14% in HISS (root mean squares, over their mean of 1.3 eV). These defects' prefactors weren't tested, and nor was the harmonic approximation. We know of no measured barrier or rate that is surely this defect's, so these values are unchecked."], "members": [{"member": "cell 1, site 133", "note": "With electrons at the conduction edge, in some method it may sooner change its charge.", "r²SCAN": 3.53, "HSE06": 3.83, "DD-PBE0": 3.82, "HISS": 3.86, "HSE06, relaxed": 3.81}, {"member": "cell 4, site 153", "note": "With electrons at the conduction edge, in some method it may sooner change its charge.", "r²SCAN": 2.14, "HSE06": 2.18, "DD-PBE0": 2.16, "HISS": 2.17, "HSE06, relaxed": 2.18}, {"member": "cell 7, site 178", "note": "With electrons at the conduction edge, in some method it may sooner change its charge.", "r²SCAN": 2.1, "HSE06": 2.2, "DD-PBE0": 2.27, "HISS": 2.41, "HSE06, relaxed": 2.18}, {"member": "cell 8, site 104", "note": "With electrons at the conduction edge, in some method it may sooner change its charge.", "r²SCAN": 2.7, "HSE06": 3.04, "DD-PBE0": 3.16, "HISS": 3.37, "HSE06, relaxed": 3.0}], "agreement": {"margin": 0.05, "all methods": {"on_each_member's_sign": {"agree": 4, "disagree": 0}, "on_each_pair's_order": {"agree": 5, "disagree": 0, "too_close_to_tell": 1}}, "HSE06 against r²SCAN": {"on_each_member's_sign": {"agree": 4, "disagree": 0}, "on_each_pair's_order": {"agree": 5, "disagree": 0, "too_close_to_tell": 1}, "mean_difference": 0.195, "mean_absolute_difference_as_percent_of_the_mean_size": 7.4, "mean_absolute_difference_in_changes_between_members_as_percent_of_their_mean_size": 22.7}, "DD-PBE0 against r²SCAN": {"on_each_member's_sign": {"agree": 4, "disagree": 0}, "on_each_pair's_order": {"agree": 5, "disagree": 0, "too_close_to_tell": 1}, "mean_difference": 0.235, "mean_absolute_difference_as_percent_of_the_mean_size": 9.0, "mean_absolute_difference_in_changes_between_members_as_percent_of_their_mean_size": 29.7}, "HISS against r²SCAN": {"on_each_member's_sign": {"agree": 4, "disagree": 0}, "on_each_pair's_order": {"agree": 5, "disagree": 0, "too_close_to_tell": 1}, "mean_difference": 0.335, "mean_absolute_difference_as_percent_of_the_mean_size": 12.8, "mean_absolute_difference_in_changes_between_members_as_percent_of_their_mean_size": 40.0}, "HSE06, relaxed against r²SCAN": {"on_each_member's_sign": {"agree": 4, "disagree": 0}, "on_each_pair's_order": {"agree": 5, "disagree": 0, "too_close_to_tell": 1}, "mean_difference": 0.175, "mean_absolute_difference_as_percent_of_the_mean_size": 6.7, "mean_absolute_difference_in_changes_between_members_as_percent_of_their_mean_size": 20.2}}}, {"quantity": "the level (0/−2) from the conduction edge, in eV", "methods_and_checks": ["Plane-wave PAW DFT in our DFT code, in periodic amorphous cells of about 72 metal atoms that a learned potential quenched and r²SCAN relaxed. r²SCAN found the structures, and the hybrids are single points there. DD-PBE0 has 1/ε∞ of exact exchange, and HISS is a double range-separated hybrid. Each site is an O that was chosen beside its cell's widest void. \"HSE06, relaxed\" is no single point, but has each structure converged again in HSE06. At each charge DFT relaxed starting structures about the site. Where a first round of those gave a form of the wanted sort, with an even number of electrons, a learned potential proposed more. The lowest form of that sort was taken, which needn't be the lowest in the cell. Where hops were searched, it then settled, step by step, into any lower minimum that it reaches with its charge kept, either over less than 0.2 eV or, if that minimum is no hop away, by a way no higher than its lowest hop. The film wasn't annealed about it. The two added O stay bonded: as a molecule at 0, a superoxide at −1 and a peroxide at −2. Unlike other even forms, the molecule was relaxed with spin, as a triplet, and has to keep at least 1.4 of its spin of 2 on its own atoms. Two separate added O may lie lower, and so may the charge −4, as two oxide ions. The first starts lay within about 3.5 Å of the chosen O, and were followed wherever they relaxed to. No dispersion correction was added, which would lower a molecule's energy in the film. Its turning and rattling are treated as harmonic vibrations, which is crude in a wide void. A formation energy has the Fermi level at the same method's conduction edge, counts O from ½O₂ at rest, and has Kumagai and Oba's correction for a charge's images. A level (q/q′) is the Fermi level at which those charges' lowest forms tie. Unless they say otherwise, levels are counted from the same method's conduction edge in the perfect cell, with its atoms at rest, so a positive one is in the band. The valence edge is that cell's highest filled level, and a level under it means that the holes would rather be in the band. Two charges' forms may lie at different places, and what is calculated from both then includes the energy of that move. A site that has no such form, as one that traps nothing, has no value. At 30 sites of ten such defects in three compositions, r²SCAN's search was repeated with up to twice the starts and other random shakes. Of their 55 forms, 51 kept their energy within 0.05 eV. The other four differed by 0.3 to 0.5 eV (20 to 35% of r²SCAN's mean gap), two each way, so a search can miss a lower form. In cells four times as large, relaxed again in r²SCAN at the lower cutoff and with no new search, 55 formation energies moved by 0.13 eV, and 39 levels by 0.12 (root mean squares; both about 9% of that gap). Those of charged added O, of two holes and of two trapped electrons moved by up to 0.5. At the same structures, 16 r²SCAN levels differed in VASP by 0.04 eV, and 47 formation energies by 0.08 (root mean squares; 3 and 6% of that gap). From each method's conduction edge, 27 two-electron levels of added O, and of N, F or Cl in an O's place, lay on average 0.60 eV higher in r²SCAN than in the RPA with G₀W₀'s edge, and 0.42 higher in HSE06 (20 and 14% of G₀W₀'s gap). DD-PBE0's and HISS's differed from the RPA's by 2 and 4% of it (root mean squares). No energy or level of this defect in an amorphous film was compared with a measurement, so those and their trends with composition are unchecked. We found no sound measured energy of a peroxide of In, Ga or Zn. In crystals, the enthalpies of making Li₂O₂, SrO₂ and BaO₂ from their metals' oxides and O₂ were compared with measured ones, at 298 K and with r²SCAN's harmonic modes. HSE06's were too high by 0.29 eV for each added O (a root mean square; 49% of their size), which misses our bar of 0.2 eV, DD-PBE0's by 49%, HISS's by 41% and r²SCAN's by 27%. HSE06's changes between metals were off by 17% of the measured changes, within our bar of 50%. HSE06's gap of amorphous InGaZnO₄ is 21% under measured ones, and DD-PBE0's and HISS's are 8 to 9% over."], "members": [{"member": "cell 1, site 133", "note": "Its charges' forms lie 3.3 Å apart.", "r²SCAN": -0.34, "HSE06": -0.48, "DD-PBE0": -1.03, "HISS": -0.94, "HSE06, relaxed": -0.5}, {"member": "cell 2, site 154", "r²SCAN": -0.65, "HSE06": -0.91, "DD-PBE0": -1.45, "HISS": -1.39, "HSE06, relaxed": -0.94}, {"member": "cell 3, site 82", "note": "Its charges' forms lie 6.8 Å apart.", "r²SCAN": -1.05, "HSE06": -1.31, "DD-PBE0": -1.84, "HISS": -1.75, "HSE06, relaxed": -1.33}, {"member": "cell 4, site 153", "note": "Its charges' forms lie 6.9 Å apart.", "r²SCAN": -0.9, "HSE06": -1.1, "DD-PBE0": -1.62, "HISS": -1.49, "HSE06, relaxed": -1.13}, {"member": "cell 5, site 94", "r²SCAN": -0.93, "HSE06": -1.13, "DD-PBE0": -1.65, "HISS": -1.54, "HSE06, relaxed": -1.16}, {"member": "cell 6, site 110", "note": "Its charges' forms lie 4.6 Å apart.", "r²SCAN": -0.69, "HSE06": -0.93, "DD-PBE0": -1.46, "HISS": -1.36, "HSE06, relaxed": -0.98}, {"member": "cell 7, site 178", "note": "Its charges' forms lie 5.1 Å apart.", "r²SCAN": -0.81, "HSE06": -1.04, "DD-PBE0": -1.56, "HISS": -1.46, "HSE06, relaxed": -1.06}, {"member": "cell 8, site 104", "r²SCAN": -1.01, "HSE06": -1.26, "DD-PBE0": -1.8, "HISS": -1.7, "HSE06, relaxed": -1.28}], "agreement": {"margin": 0.05, "all methods": {"on_each_member's_sign": {"agree": 8, "disagree": 0}, "on_each_pair's_order": {"agree": 24, "disagree": 0, "too_close_to_tell": 4}}, "HSE06 against r²SCAN": {"on_each_member's_sign": {"agree": 8, "disagree": 0}, "on_each_pair's_order": {"agree": 25, "disagree": 0, "too_close_to_tell": 3}, "mean_difference": -0.223, "mean_absolute_difference_as_percent_of_the_mean_size": 27.9, "mean_absolute_difference_in_changes_between_members_as_percent_of_their_mean_size": 17.2}, "DD-PBE0 against r²SCAN": {"on_each_member's_sign": {"agree": 8, "disagree": 0}, "on_each_pair's_order": {"agree": 25, "disagree": 0, "too_close_to_tell": 3}, "mean_difference": -0.754, "mean_absolute_difference_as_percent_of_the_mean_size": 94.5, "mean_absolute_difference_in_changes_between_members_as_percent_of_their_mean_size": 17.8}, "HISS against r²SCAN": {"on_each_member's_sign": {"agree": 8, "disagree": 0}, "on_each_pair's_order": {"agree": 24, "disagree": 0, "too_close_to_tell": 4}, "mean_difference": -0.656, "mean_absolute_difference_as_percent_of_the_mean_size": 82.3, "mean_absolute_difference_in_changes_between_members_as_percent_of_their_mean_size": 23.9}, "HSE06, relaxed against r²SCAN": {"on_each_member's_sign": {"agree": 8, "disagree": 0}, "on_each_pair's_order": {"agree": 25, "disagree": 0, "too_close_to_tell": 3}, "mean_difference": -0.25, "mean_absolute_difference_as_percent_of_the_mean_size": 31.3, "mean_absolute_difference_in_changes_between_members_as_percent_of_their_mean_size": 18.2}}}, {"quantity": "the level (0/−1) from the conduction edge, in eV", "methods_and_checks": ["Plane-wave PAW DFT in our DFT code, in periodic amorphous cells of about 72 metal atoms that a learned potential quenched and r²SCAN relaxed. r²SCAN found the structures, and the hybrids are single points there. DD-PBE0 has 1/ε∞ of exact exchange, and HISS is a double range-separated hybrid. Each site is an O that was chosen beside its cell's widest void. \"HSE06, relaxed\" is no single point, but has each structure converged again in HSE06. At each charge DFT relaxed starting structures about the site. Where a first round of those gave a form of the wanted sort, with an even number of electrons, a learned potential proposed more. The lowest form of that sort was taken, which needn't be the lowest in the cell. Where hops were searched, it then settled, step by step, into any lower minimum that it reaches with its charge kept, either over less than 0.2 eV or, if that minimum is no hop away, by a way no higher than its lowest hop. The film wasn't annealed about it. The two added O stay bonded: as a molecule at 0, a superoxide at −1 and a peroxide at −2. Unlike other even forms, the molecule was relaxed with spin, as a triplet, and has to keep at least 1.4 of its spin of 2 on its own atoms. Two separate added O may lie lower, and so may the charge −4, as two oxide ions. The first starts lay within about 3.5 Å of the chosen O, and were followed wherever they relaxed to. No dispersion correction was added, which would lower a molecule's energy in the film. Its turning and rattling are treated as harmonic vibrations, which is crude in a wide void. A formation energy has the Fermi level at the same method's conduction edge, counts O from ½O₂ at rest, and has Kumagai and Oba's correction for a charge's images. A level (q/q′) is the Fermi level at which those charges' lowest forms tie. Unless they say otherwise, levels are counted from the same method's conduction edge in the perfect cell, with its atoms at rest, so a positive one is in the band. The valence edge is that cell's highest filled level, and a level under it means that the holes would rather be in the band. Two charges' forms may lie at different places, and what is calculated from both then includes the energy of that move. A site that has no such form, as one that traps nothing, has no value. At 30 sites of ten such defects in three compositions, r²SCAN's search was repeated with up to twice the starts and other random shakes. Of their 55 forms, 51 kept their energy within 0.05 eV. The other four differed by 0.3 to 0.5 eV (20 to 35% of r²SCAN's mean gap), two each way, so a search can miss a lower form. In cells four times as large, relaxed again in r²SCAN at the lower cutoff and with no new search, 55 formation energies moved by 0.13 eV, and 39 levels by 0.12 (root mean squares; both about 9% of that gap). Those of charged added O, of two holes and of two trapped electrons moved by up to 0.5. At the same structures, 16 r²SCAN levels differed in VASP by 0.04 eV, and 47 formation energies by 0.08 (root mean squares; 3 and 6% of that gap). From each method's conduction edge, 27 two-electron levels of added O, and of N, F or Cl in an O's place, lay on average 0.60 eV higher in r²SCAN than in the RPA with G₀W₀'s edge, and 0.42 higher in HSE06 (20 and 14% of G₀W₀'s gap). DD-PBE0's and HISS's differed from the RPA's by 2 and 4% of it (root mean squares). No energy or level of this defect in an amorphous film was compared with a measurement, so those and their trends with composition are unchecked. We found no sound measured energy of a peroxide of In, Ga or Zn. In crystals, the enthalpies of making Li₂O₂, SrO₂ and BaO₂ from their metals' oxides and O₂ were compared with measured ones, at 298 K and with r²SCAN's harmonic modes. HSE06's were too high by 0.29 eV for each added O (a root mean square; 49% of their size), which misses our bar of 0.2 eV, DD-PBE0's by 49%, HISS's by 41% and r²SCAN's by 27%. HSE06's changes between metals were off by 17% of the measured changes, within our bar of 50%. HSE06's gap of amorphous InGaZnO₄ is 21% under measured ones, and DD-PBE0's and HISS's are 8 to 9% over."], "members": [{"member": "cell 1, site 133", "r²SCAN": -0.02, "HSE06": -0.16, "DD-PBE0": -0.71, "HISS": -0.66, "HSE06, relaxed": -0.18}, {"member": "cell 2, site 154", "r²SCAN": -0.82, "HSE06": -1.08, "DD-PBE0": -1.62, "HISS": -1.56, "HSE06, relaxed": -1.1}, {"member": "cell 3, site 82", "r²SCAN": -0.81, "HSE06": -1.04, "DD-PBE0": -1.55, "HISS": -1.42, "HSE06, relaxed": -1.05}, {"member": "cell 4, site 153", "note": "One of its forms is shallow in r²SCAN.", "r²SCAN": -0.08, "HSE06": -0.35, "DD-PBE0": -0.86, "HISS": -0.77, "HSE06, relaxed": -0.37}, {"member": "cell 5, site 94", "r²SCAN": -0.96, "HSE06": -1.14, "DD-PBE0": -1.64, "HISS": -1.49, "HSE06, relaxed": -1.18}, {"member": "cell 6, site 110", "note": "Its charges' forms lie 4.7 Å apart.", "r²SCAN": -0.66, "HSE06": -0.87, "DD-PBE0": -1.42, "HISS": -1.36, "HSE06, relaxed": -0.94}, {"member": "cell 7, site 178", "note": "Its charges' forms lie 6.2 Å apart.", "r²SCAN": -0.86, "HSE06": -1.05, "DD-PBE0": -1.56, "HISS": -1.44, "HSE06, relaxed": -1.1}, {"member": "cell 8, site 104", "r²SCAN": -1.18, "HSE06": -1.45, "DD-PBE0": -2.0, "HISS": -1.94, "HSE06, relaxed": -1.46}], "agreement": {"margin": 0.05, "all methods": {"on_each_member's_sign": {"agree": 7, "disagree": 0, "too_close_to_tell": 1}, "on_each_pair's_order": {"agree": 23, "disagree": 1, "too_close_to_tell": 4}}, "HSE06 against r²SCAN": {"on_each_member's_sign": {"agree": 7, "disagree": 0, "too_close_to_tell": 1}, "on_each_pair's_order": {"agree": 25, "disagree": 0, "too_close_to_tell": 3}, "mean_difference": -0.219, "mean_absolute_difference_as_percent_of_the_mean_size": 32.5, "mean_absolute_difference_in_changes_between_members_as_percent_of_their_mean_size": 12.1}, "DD-PBE0 against r²SCAN": {"on_each_member's_sign": {"agree": 7, "disagree": 0, "too_close_to_tell": 1}, "on_each_pair's_order": {"agree": 24, "disagree": 0, "too_close_to_tell": 4}, "mean_difference": -0.746, "mean_absolute_difference_as_percent_of_the_mean_size": 110.8, "mean_absolute_difference_in_changes_between_members_as_percent_of_their_mean_size": 13.6}, "HISS against r²SCAN": {"on_each_member's_sign": {"agree": 7, "disagree": 0, "too_close_to_tell": 1}, "on_each_pair's_order": {"agree": 23, "disagree": 1, "too_close_to_tell": 4}, "mean_difference": -0.656, "mean_absolute_difference_as_percent_of_the_mean_size": 97.4, "mean_absolute_difference_in_changes_between_members_as_percent_of_their_mean_size": 20.8}, "HSE06, relaxed against r²SCAN": {"on_each_member's_sign": {"agree": 7, "disagree": 0, "too_close_to_tell": 1}, "on_each_pair's_order": {"agree": 25, "disagree": 0, "too_close_to_tell": 3}, "mean_difference": -0.249, "mean_absolute_difference_as_percent_of_the_mean_size": 36.9, "mean_absolute_difference_in_changes_between_members_as_percent_of_their_mean_size": 10.4}}}, {"quantity": "the level (−1/−2) from the conduction edge, in eV", "methods_and_checks": ["Plane-wave PAW DFT in our DFT code, in periodic amorphous cells of about 72 metal atoms that a learned potential quenched and r²SCAN relaxed. r²SCAN found the structures, and the hybrids are single points there. DD-PBE0 has 1/ε∞ of exact exchange, and HISS is a double range-separated hybrid. Each site is an O that was chosen beside its cell's widest void. \"HSE06, relaxed\" is no single point, but has each structure converged again in HSE06. At each charge DFT relaxed starting structures about the site. Where a first round of those gave a form of the wanted sort, with an even number of electrons, a learned potential proposed more. The lowest form of that sort was taken, which needn't be the lowest in the cell. Where hops were searched, it then settled, step by step, into any lower minimum that it reaches with its charge kept, either over less than 0.2 eV or, if that minimum is no hop away, by a way no higher than its lowest hop. The film wasn't annealed about it. The two added O stay bonded: as a molecule at 0, a superoxide at −1 and a peroxide at −2. Unlike other even forms, the molecule was relaxed with spin, as a triplet, and has to keep at least 1.4 of its spin of 2 on its own atoms. Two separate added O may lie lower, and so may the charge −4, as two oxide ions. The first starts lay within about 3.5 Å of the chosen O, and were followed wherever they relaxed to. No dispersion correction was added, which would lower a molecule's energy in the film. Its turning and rattling are treated as harmonic vibrations, which is crude in a wide void. A formation energy has the Fermi level at the same method's conduction edge, counts O from ½O₂ at rest, and has Kumagai and Oba's correction for a charge's images. A level (q/q′) is the Fermi level at which those charges' lowest forms tie. Unless they say otherwise, levels are counted from the same method's conduction edge in the perfect cell, with its atoms at rest, so a positive one is in the band. The valence edge is that cell's highest filled level, and a level under it means that the holes would rather be in the band. Two charges' forms may lie at different places, and what is calculated from both then includes the energy of that move. A site that has no such form, as one that traps nothing, has no value. At 30 sites of ten such defects in three compositions, r²SCAN's search was repeated with up to twice the starts and other random shakes. Of their 55 forms, 51 kept their energy within 0.05 eV. The other four differed by 0.3 to 0.5 eV (20 to 35% of r²SCAN's mean gap), two each way, so a search can miss a lower form. In cells four times as large, relaxed again in r²SCAN at the lower cutoff and with no new search, 55 formation energies moved by 0.13 eV, and 39 levels by 0.12 (root mean squares; both about 9% of that gap). Those of charged added O, of two holes and of two trapped electrons moved by up to 0.5. At the same structures, 16 r²SCAN levels differed in VASP by 0.04 eV, and 47 formation energies by 0.08 (root mean squares; 3 and 6% of that gap). From each method's conduction edge, 27 two-electron levels of added O, and of N, F or Cl in an O's place, lay on average 0.60 eV higher in r²SCAN than in the RPA with G₀W₀'s edge, and 0.42 higher in HSE06 (20 and 14% of G₀W₀'s gap). DD-PBE0's and HISS's differed from the RPA's by 2 and 4% of it (root mean squares). No energy or level of this defect in an amorphous film was compared with a measurement, so those and their trends with composition are unchecked. We found no sound measured energy of a peroxide of In, Ga or Zn. In crystals, the enthalpies of making Li₂O₂, SrO₂ and BaO₂ from their metals' oxides and O₂ were compared with measured ones, at 298 K and with r²SCAN's harmonic modes. HSE06's were too high by 0.29 eV for each added O (a root mean square; 49% of their size), which misses our bar of 0.2 eV, DD-PBE0's by 49%, HISS's by 41% and r²SCAN's by 27%. HSE06's changes between metals were off by 17% of the measured changes, within our bar of 50%. HSE06's gap of amorphous InGaZnO₄ is 21% under measured ones, and DD-PBE0's and HISS's are 8 to 9% over."], "members": [{"member": "cell 1, site 133", "r²SCAN": -0.65, "HSE06": -0.79, "DD-PBE0": -1.35, "HISS": -1.22, "HSE06, relaxed": -0.83}, {"member": "cell 2, site 154", "r²SCAN": -0.49, "HSE06": -0.75, "DD-PBE0": -1.29, "HISS": -1.23, "HSE06, relaxed": -0.78}, {"member": "cell 3, site 82", "note": "Its charges' forms lie 7.3 Å apart.", "r²SCAN": -1.29, "HSE06": -1.57, "DD-PBE0": -2.14, "HISS": -2.08, "HSE06, relaxed": -1.61}, {"member": "cell 4, site 153", "note": "Its charges' forms lie 6.9 Å apart. One of its forms is shallow in r²SCAN.", "r²SCAN": -1.72, "HSE06": -1.86, "DD-PBE0": -2.38, "HISS": -2.21, "HSE06, relaxed": -1.89}, {"member": "cell 5, site 94", "r²SCAN": -0.91, "HSE06": -1.11, "DD-PBE0": -1.66, "HISS": -1.58, "HSE06, relaxed": -1.14}, {"member": "cell 6, site 110", "r²SCAN": -0.73, "HSE06": -0.98, "DD-PBE0": -1.5, "HISS": -1.37, "HSE06, relaxed": -1.02}, {"member": "cell 7, site 178", "note": "Its charges' forms lie 2.5 Å apart.", "r²SCAN": -0.76, "HSE06": -1.04, "DD-PBE0": -1.57, "HISS": -1.48, "HSE06, relaxed": -1.03}, {"member": "cell 8, site 104", "r²SCAN": -0.84, "HSE06": -1.08, "DD-PBE0": -1.6, "HISS": -1.46, "HSE06, relaxed": -1.1}], "agreement": {"margin": 0.05, "all methods": {"on_each_member's_sign": {"agree": 8, "disagree": 0}, "on_each_pair's_order": {"agree": 24, "disagree": 0, "too_close_to_tell": 4}}, "HSE06 against r²SCAN": {"on_each_member's_sign": {"agree": 8, "disagree": 0}, "on_each_pair's_order": {"agree": 24, "disagree": 0, "too_close_to_tell": 4}, "mean_difference": -0.224, "mean_absolute_difference_as_percent_of_the_mean_size": 24.2, "mean_absolute_difference_in_changes_between_members_as_percent_of_their_mean_size": 15.0}, "DD-PBE0 against r²SCAN": {"on_each_member's_sign": {"agree": 8, "disagree": 0}, "on_each_pair's_order": {"agree": 26, "disagree": 0, "too_close_to_tell": 2}, "mean_difference": -0.763, "mean_absolute_difference_as_percent_of_the_mean_size": 82.5, "mean_absolute_difference_in_changes_between_members_as_percent_of_their_mean_size": 16.4}, "HISS against r²SCAN": {"on_each_member's_sign": {"agree": 8, "disagree": 0}, "on_each_pair's_order": {"agree": 25, "disagree": 0, "too_close_to_tell": 3}, "mean_difference": -0.655, "mean_absolute_difference_as_percent_of_the_mean_size": 70.9, "mean_absolute_difference_in_changes_between_members_as_percent_of_their_mean_size": 26.4}, "HSE06, relaxed against r²SCAN": {"on_each_member's_sign": {"agree": 8, "disagree": 0}, "on_each_pair's_order": {"agree": 25, "disagree": 0, "too_close_to_tell": 3}, "mean_difference": -0.251, "mean_absolute_difference_as_percent_of_the_mean_size": 27.2, "mean_absolute_difference_in_changes_between_members_as_percent_of_their_mean_size": 14.4}}}, {"quantity": "the correlation energy U, which is the second electron's level less the first's, in eV", "methods_and_checks": ["Plane-wave PAW DFT in our DFT code, in periodic amorphous cells of about 72 metal atoms that a learned potential quenched and r²SCAN relaxed. r²SCAN found the structures, and the hybrids are single points there. DD-PBE0 has 1/ε∞ of exact exchange, and HISS is a double range-separated hybrid. Each site is an O that was chosen beside its cell's widest void. \"HSE06, relaxed\" is no single point, but has each structure converged again in HSE06. At each charge DFT relaxed starting structures about the site. Where a first round of those gave a form of the wanted sort, with an even number of electrons, a learned potential proposed more. The lowest form of that sort was taken, which needn't be the lowest in the cell. Where hops were searched, it then settled, step by step, into any lower minimum that it reaches with its charge kept, either over less than 0.2 eV or, if that minimum is no hop away, by a way no higher than its lowest hop. The film wasn't annealed about it. The two added O stay bonded: as a molecule at 0, a superoxide at −1 and a peroxide at −2. Unlike other even forms, the molecule was relaxed with spin, as a triplet, and has to keep at least 1.4 of its spin of 2 on its own atoms. Two separate added O may lie lower, and so may the charge −4, as two oxide ions. The first starts lay within about 3.5 Å of the chosen O, and were followed wherever they relaxed to. No dispersion correction was added, which would lower a molecule's energy in the film. Its turning and rattling are treated as harmonic vibrations, which is crude in a wide void. A formation energy has the Fermi level at the same method's conduction edge, counts O from ½O₂ at rest, and has Kumagai and Oba's correction for a charge's images. A level (q/q′) is the Fermi level at which those charges' lowest forms tie. Unless they say otherwise, levels are counted from the same method's conduction edge in the perfect cell, with its atoms at rest, so a positive one is in the band. The valence edge is that cell's highest filled level, and a level under it means that the holes would rather be in the band. Two charges' forms may lie at different places, and what is calculated from both then includes the energy of that move. A site that has no such form, as one that traps nothing, has no value. At 30 sites of ten such defects in three compositions, r²SCAN's search was repeated with up to twice the starts and other random shakes. Of their 55 forms, 51 kept their energy within 0.05 eV. The other four differed by 0.3 to 0.5 eV (20 to 35% of r²SCAN's mean gap), two each way, so a search can miss a lower form. In cells four times as large, relaxed again in r²SCAN at the lower cutoff and with no new search, 55 formation energies moved by 0.13 eV, and 39 levels by 0.12 (root mean squares; both about 9% of that gap). Those of charged added O, of two holes and of two trapped electrons moved by up to 0.5. At the same structures, 16 r²SCAN levels differed in VASP by 0.04 eV, and 47 formation energies by 0.08 (root mean squares; 3 and 6% of that gap). From each method's conduction edge, 27 two-electron levels of added O, and of N, F or Cl in an O's place, lay on average 0.60 eV higher in r²SCAN than in the RPA with G₀W₀'s edge, and 0.42 higher in HSE06 (20 and 14% of G₀W₀'s gap). DD-PBE0's and HISS's differed from the RPA's by 2 and 4% of it (root mean squares). No energy or level of this defect in an amorphous film was compared with a measurement, so those and their trends with composition are unchecked. We found no sound measured energy of a peroxide of In, Ga or Zn. In crystals, the enthalpies of making Li₂O₂, SrO₂ and BaO₂ from their metals' oxides and O₂ were compared with measured ones, at 298 K and with r²SCAN's harmonic modes. HSE06's were too high by 0.29 eV for each added O (a root mean square; 49% of their size), which misses our bar of 0.2 eV, DD-PBE0's by 49%, HISS's by 41% and r²SCAN's by 27%. HSE06's changes between metals were off by 17% of the measured changes, within our bar of 50%. HSE06's gap of amorphous InGaZnO₄ is 21% under measured ones, and DD-PBE0's and HISS's are 8 to 9% over."], "members": [{"member": "cell 1, site 133", "note": "Its charges' forms lie up to 3.3 Å apart.", "r²SCAN": -0.62, "HSE06": -0.63, "DD-PBE0": -0.63, "HISS": -0.56, "HSE06, relaxed": -0.64}, {"member": "cell 2, site 154", "r²SCAN": 0.32, "HSE06": 0.33, "DD-PBE0": 0.33, "HISS": 0.33, "HSE06, relaxed": 0.32}, {"member": "cell 3, site 82", "note": "Its charges' forms lie up to 7.3 Å apart.", "r²SCAN": -0.47, "HSE06": -0.53, "DD-PBE0": -0.58, "HISS": -0.66, "HSE06, relaxed": -0.56}, {"member": "cell 4, site 153", "note": "Its charges' forms lie up to 6.9 Å apart. One of its forms is shallow in r²SCAN.", "r²SCAN": -1.65, "HSE06": -1.51, "DD-PBE0": -1.52, "HISS": -1.44, "HSE06, relaxed": -1.52}, {"member": "cell 5, site 94", "r²SCAN": 0.06, "HSE06": 0.03, "DD-PBE0": -0.02, "HISS": -0.09, "HSE06, relaxed": 0.04}, {"member": "cell 6, site 110", "note": "Its charges' forms lie up to 4.7 Å apart.", "r²SCAN": -0.07, "HSE06": -0.11, "DD-PBE0": -0.08, "HISS": -0.01, "HSE06, relaxed": -0.07}, {"member": "cell 7, site 178", "note": "Its charges' forms lie up to 6.2 Å apart.", "r²SCAN": 0.1, "HSE06": 0.01, "DD-PBE0": -0.01, "HISS": -0.04, "HSE06, relaxed": 0.07}, {"member": "cell 8, site 104", "r²SCAN": 0.34, "HSE06": 0.37, "DD-PBE0": 0.4, "HISS": 0.48, "HSE06, relaxed": 0.36}], "agreement": {"margin": 0.05, "all methods": {"on_each_member's_sign": {"agree": 5, "disagree": 1, "too_close_to_tell": 2}, "on_each_pair's_order": {"agree": 23, "disagree": 2, "too_close_to_tell": 3}}, "HSE06 against r²SCAN": {"on_each_member's_sign": {"agree": 6, "disagree": 0, "too_close_to_tell": 2}, "on_each_pair's_order": {"agree": 26, "disagree": 0, "too_close_to_tell": 2}, "mean_difference": -0.00625, "mean_absolute_difference_as_percent_of_the_mean_size": 11.3, "mean_absolute_difference_in_changes_between_members_as_percent_of_their_mean_size": 10.9}, "DD-PBE0 against r²SCAN": {"on_each_member's_sign": {"agree": 6, "disagree": 0, "too_close_to_tell": 2}, "on_each_pair's_order": {"agree": 25, "disagree": 0, "too_close_to_tell": 3}, "mean_difference": -0.015, "mean_absolute_difference_as_percent_of_the_mean_size": 14.3, "mean_absolute_difference_in_changes_between_members_as_percent_of_their_mean_size": 13.7}, "HISS against r²SCAN": {"on_each_member's_sign": {"agree": 5, "disagree": 1, "too_close_to_tell": 2}, "on_each_pair's_order": {"agree": 23, "disagree": 2, "too_close_to_tell": 3}, "mean_difference": 0.0, "mean_absolute_difference_as_percent_of_the_mean_size": 26.4, "mean_absolute_difference_in_changes_between_members_as_percent_of_their_mean_size": 23.9}, "HSE06, relaxed against r²SCAN": {"on_each_member's_sign": {"agree": 7, "disagree": 0, "too_close_to_tell": 1}, "on_each_pair's_order": {"agree": 26, "disagree": 0, "too_close_to_tell": 2}, "mean_difference": -0.00125, "mean_absolute_difference_as_percent_of_the_mean_size": 8.5, "mean_absolute_difference_in_changes_between_members_as_percent_of_their_mean_size": 9.1}}}, {"quantity": "the formation energy at charge 0, in eV", "methods_and_checks": ["Plane-wave PAW DFT in our DFT code, in periodic amorphous cells of about 72 metal atoms that a learned potential quenched and r²SCAN relaxed. r²SCAN found the structures, and the hybrids are single points there. DD-PBE0 has 1/ε∞ of exact exchange, and HISS is a double range-separated hybrid. Each site is an O that was chosen beside its cell's widest void. \"HSE06, relaxed\" is no single point, but has each structure converged again in HSE06. At each charge DFT relaxed starting structures about the site. Where a first round of those gave a form of the wanted sort, with an even number of electrons, a learned potential proposed more. The lowest form of that sort was taken, which needn't be the lowest in the cell. Where hops were searched, it then settled, step by step, into any lower minimum that it reaches with its charge kept, either over less than 0.2 eV or, if that minimum is no hop away, by a way no higher than its lowest hop. The film wasn't annealed about it. The two added O stay bonded: as a molecule at 0, a superoxide at −1 and a peroxide at −2. Unlike other even forms, the molecule was relaxed with spin, as a triplet, and has to keep at least 1.4 of its spin of 2 on its own atoms. Two separate added O may lie lower, and so may the charge −4, as two oxide ions. The first starts lay within about 3.5 Å of the chosen O, and were followed wherever they relaxed to. No dispersion correction was added, which would lower a molecule's energy in the film. Its turning and rattling are treated as harmonic vibrations, which is crude in a wide void. A formation energy has the Fermi level at the same method's conduction edge, counts O from ½O₂ at rest, and has Kumagai and Oba's correction for a charge's images. A level (q/q′) is the Fermi level at which those charges' lowest forms tie. Unless they say otherwise, levels are counted from the same method's conduction edge in the perfect cell, with its atoms at rest, so a positive one is in the band. The valence edge is that cell's highest filled level, and a level under it means that the holes would rather be in the band. Two charges' forms may lie at different places, and what is calculated from both then includes the energy of that move. A site that has no such form, as one that traps nothing, has no value. At 30 sites of ten such defects in three compositions, r²SCAN's search was repeated with up to twice the starts and other random shakes. Of their 55 forms, 51 kept their energy within 0.05 eV. The other four differed by 0.3 to 0.5 eV (20 to 35% of r²SCAN's mean gap), two each way, so a search can miss a lower form. In cells four times as large, relaxed again in r²SCAN at the lower cutoff and with no new search, 55 formation energies moved by 0.13 eV, and 39 levels by 0.12 (root mean squares; both about 9% of that gap). Those of charged added O, of two holes and of two trapped electrons moved by up to 0.5. At the same structures, 16 r²SCAN levels differed in VASP by 0.04 eV, and 47 formation energies by 0.08 (root mean squares; 3 and 6% of that gap). From each method's conduction edge, 27 two-electron levels of added O, and of N, F or Cl in an O's place, lay on average 0.60 eV higher in r²SCAN than in the RPA with G₀W₀'s edge, and 0.42 higher in HSE06 (20 and 14% of G₀W₀'s gap). DD-PBE0's and HISS's differed from the RPA's by 2 and 4% of it (root mean squares). No energy or level of this defect in an amorphous film was compared with a measurement, so those and their trends with composition are unchecked. We found no sound measured energy of a peroxide of In, Ga or Zn. In crystals, the enthalpies of making Li₂O₂, SrO₂ and BaO₂ from their metals' oxides and O₂ were compared with measured ones, at 298 K and with r²SCAN's harmonic modes. HSE06's were too high by 0.29 eV for each added O (a root mean square; 49% of their size), which misses our bar of 0.2 eV, DD-PBE0's by 49%, HISS's by 41% and r²SCAN's by 27%. HSE06's changes between metals were off by 17% of the measured changes, within our bar of 50%. HSE06's gap of amorphous InGaZnO₄ is 21% under measured ones, and DD-PBE0's and HISS's are 8 to 9% over."], "members": [{"member": "cell 1, site 133", "r²SCAN": -0.08, "HSE06": 0.14, "DD-PBE0": 0.13, "HISS": 0.1, "HSE06, relaxed": 0.14}, {"member": "cell 2, site 154", "r²SCAN": 0.26, "HSE06": 0.61, "DD-PBE0": 0.57, "HISS": 0.54, "HSE06, relaxed": 0.61}, {"member": "cell 3, site 82", "r²SCAN": 1.34, "HSE06": 1.78, "DD-PBE0": 1.73, "HISS": 1.67, "HSE06, relaxed": 1.75}, {"member": "cell 4, site 153", "r²SCAN": 0.72, "HSE06": 1.11, "DD-PBE0": 1.07, "HISS": 1.0, "HSE06, relaxed": 1.11}, {"member": "cell 5, site 94", "r²SCAN": 0.26, "HSE06": 0.55, "DD-PBE0": 0.5, "HISS": 0.42, "HSE06, relaxed": 0.55}, {"member": "cell 6, site 110", "r²SCAN": 0.29, "HSE06": 0.64, "DD-PBE0": 0.61, "HISS": 0.54, "HSE06, relaxed": 0.66}, {"member": "cell 7, site 178", "r²SCAN": 0.98, "HSE06": 1.41, "DD-PBE0": 1.37, "HISS": 1.32, "HSE06, relaxed": 1.4}, {"member": "cell 8, site 104", "r²SCAN": 0.48, "HSE06": 0.93, "DD-PBE0": 0.91, "HISS": 0.91, "HSE06, relaxed": 0.92}], "agreement": {"margin": 0.05, "all methods": {"on_each_member's_sign": {"agree": 7, "disagree": 1}, "on_each_pair's_order": {"agree": 25, "disagree": 0, "too_close_to_tell": 3}}, "HSE06 against r²SCAN": {"on_each_member's_sign": {"agree": 7, "disagree": 1}, "on_each_pair's_order": {"agree": 25, "disagree": 0, "too_close_to_tell": 3}, "mean_difference": 0.365, "mean_absolute_difference_as_percent_of_the_mean_size": 66.2, "mean_absolute_difference_in_changes_between_members_as_percent_of_their_mean_size": 17.5}, "DD-PBE0 against r²SCAN": {"on_each_member's_sign": {"agree": 7, "disagree": 1}, "on_each_pair's_order": {"agree": 25, "disagree": 0, "too_close_to_tell": 3}, "mean_difference": 0.33, "mean_absolute_difference_as_percent_of_the_mean_size": 59.9, "mean_absolute_difference_in_changes_between_members_as_percent_of_their_mean_size": 16.9}, "HISS against r²SCAN": {"on_each_member's_sign": {"agree": 7, "disagree": 1}, "on_each_pair's_order": {"agree": 25, "disagree": 0, "too_close_to_tell": 3}, "mean_difference": 0.281, "mean_absolute_difference_as_percent_of_the_mean_size": 51.0, "mean_absolute_difference_in_changes_between_members_as_percent_of_their_mean_size": 19.4}, "HSE06, relaxed against r²SCAN": {"on_each_member's_sign": {"agree": 7, "disagree": 1}, "on_each_pair's_order": {"agree": 25, "disagree": 0, "too_close_to_tell": 3}, "mean_difference": 0.361, "mean_absolute_difference_as_percent_of_the_mean_size": 65.5, "mean_absolute_difference_in_changes_between_members_as_percent_of_their_mean_size": 15.8}}}, {"quantity": "the formation energy at charge −1, in eV", "methods_and_checks": ["Plane-wave PAW DFT in our DFT code, in periodic amorphous cells of about 72 metal atoms that a learned potential quenched and r²SCAN relaxed. r²SCAN found the structures, and the hybrids are single points there. DD-PBE0 has 1/ε∞ of exact exchange, and HISS is a double range-separated hybrid. Each site is an O that was chosen beside its cell's widest void. \"HSE06, relaxed\" is no single point, but has each structure converged again in HSE06. At each charge DFT relaxed starting structures about the site. Where a first round of those gave a form of the wanted sort, with an even number of electrons, a learned potential proposed more. The lowest form of that sort was taken, which needn't be the lowest in the cell. Where hops were searched, it then settled, step by step, into any lower minimum that it reaches with its charge kept, either over less than 0.2 eV or, if that minimum is no hop away, by a way no higher than its lowest hop. The film wasn't annealed about it. The two added O stay bonded: as a molecule at 0, a superoxide at −1 and a peroxide at −2. Unlike other even forms, the molecule was relaxed with spin, as a triplet, and has to keep at least 1.4 of its spin of 2 on its own atoms. Two separate added O may lie lower, and so may the charge −4, as two oxide ions. The first starts lay within about 3.5 Å of the chosen O, and were followed wherever they relaxed to. No dispersion correction was added, which would lower a molecule's energy in the film. Its turning and rattling are treated as harmonic vibrations, which is crude in a wide void. A formation energy has the Fermi level at the same method's conduction edge, counts O from ½O₂ at rest, and has Kumagai and Oba's correction for a charge's images. A level (q/q′) is the Fermi level at which those charges' lowest forms tie. Unless they say otherwise, levels are counted from the same method's conduction edge in the perfect cell, with its atoms at rest, so a positive one is in the band. The valence edge is that cell's highest filled level, and a level under it means that the holes would rather be in the band. Two charges' forms may lie at different places, and what is calculated from both then includes the energy of that move. A site that has no such form, as one that traps nothing, has no value. At 30 sites of ten such defects in three compositions, r²SCAN's search was repeated with up to twice the starts and other random shakes. Of their 55 forms, 51 kept their energy within 0.05 eV. The other four differed by 0.3 to 0.5 eV (20 to 35% of r²SCAN's mean gap), two each way, so a search can miss a lower form. In cells four times as large, relaxed again in r²SCAN at the lower cutoff and with no new search, 55 formation energies moved by 0.13 eV, and 39 levels by 0.12 (root mean squares; both about 9% of that gap). Those of charged added O, of two holes and of two trapped electrons moved by up to 0.5. At the same structures, 16 r²SCAN levels differed in VASP by 0.04 eV, and 47 formation energies by 0.08 (root mean squares; 3 and 6% of that gap). From each method's conduction edge, 27 two-electron levels of added O, and of N, F or Cl in an O's place, lay on average 0.60 eV higher in r²SCAN than in the RPA with G₀W₀'s edge, and 0.42 higher in HSE06 (20 and 14% of G₀W₀'s gap). DD-PBE0's and HISS's differed from the RPA's by 2 and 4% of it (root mean squares). No energy or level of this defect in an amorphous film was compared with a measurement, so those and their trends with composition are unchecked. We found no sound measured energy of a peroxide of In, Ga or Zn. In crystals, the enthalpies of making Li₂O₂, SrO₂ and BaO₂ from their metals' oxides and O₂ were compared with measured ones, at 298 K and with r²SCAN's harmonic modes. HSE06's were too high by 0.29 eV for each added O (a root mean square; 49% of their size), which misses our bar of 0.2 eV, DD-PBE0's by 49%, HISS's by 41% and r²SCAN's by 27%. HSE06's changes between metals were off by 17% of the measured changes, within our bar of 50%. HSE06's gap of amorphous InGaZnO₄ is 21% under measured ones, and DD-PBE0's and HISS's are 8 to 9% over."], "members": [{"member": "cell 1, site 133", "r²SCAN": -0.1, "HSE06": -0.02, "DD-PBE0": -0.58, "HISS": -0.56, "HSE06, relaxed": -0.05}, {"member": "cell 2, site 154", "r²SCAN": -0.56, "HSE06": -0.47, "DD-PBE0": -1.04, "HISS": -1.02, "HSE06, relaxed": -0.5}, {"member": "cell 3, site 82", "r²SCAN": 0.52, "HSE06": 0.74, "DD-PBE0": 0.18, "HISS": 0.25, "HSE06, relaxed": 0.7}, {"member": "cell 4, site 153", "note": "One of its forms is shallow in r²SCAN.", "r²SCAN": 0.64, "HSE06": 0.76, "DD-PBE0": 0.2, "HISS": 0.22, "HSE06, relaxed": 0.74}, {"member": "cell 5, site 94", "r²SCAN": -0.71, "HSE06": -0.6, "DD-PBE0": -1.14, "HISS": -1.07, "HSE06, relaxed": -0.64}, {"member": "cell 6, site 110", "r²SCAN": -0.37, "HSE06": -0.23, "DD-PBE0": -0.82, "HISS": -0.82, "HSE06, relaxed": -0.28}, {"member": "cell 7, site 178", "r²SCAN": 0.12, "HSE06": 0.36, "DD-PBE0": -0.19, "HISS": -0.13, "HSE06, relaxed": 0.3}, {"member": "cell 8, site 104", "r²SCAN": -0.7, "HSE06": -0.52, "DD-PBE0": -1.09, "HISS": -1.03, "HSE06, relaxed": -0.55}], "agreement": {"margin": 0.05, "all methods": {"on_each_member's_sign": {"agree": 6, "disagree": 1, "too_close_to_tell": 1}, "on_each_pair's_order": {"agree": 24, "disagree": 0, "too_close_to_tell": 4}}, "HSE06 against r²SCAN": {"on_each_member's_sign": {"agree": 7, "disagree": 0, "too_close_to_tell": 1}, "on_each_pair's_order": {"agree": 25, "disagree": 0, "too_close_to_tell": 3}, "mean_difference": 0.147, "mean_absolute_difference_as_percent_of_the_mean_size": 31.7, "mean_absolute_difference_in_changes_between_members_as_percent_of_their_mean_size": 11.2}, "DD-PBE0 against r²SCAN": {"on_each_member's_sign": {"agree": 7, "disagree": 1}, "on_each_pair's_order": {"agree": 25, "disagree": 0, "too_close_to_tell": 3}, "mean_difference": -0.415, "mean_absolute_difference_as_percent_of_the_mean_size": 89.2, "mean_absolute_difference_in_changes_between_members_as_percent_of_their_mean_size": 11.6}, "HISS against r²SCAN": {"on_each_member's_sign": {"agree": 7, "disagree": 1}, "on_each_pair's_order": {"agree": 24, "disagree": 0, "too_close_to_tell": 4}, "mean_difference": -0.375, "mean_absolute_difference_as_percent_of_the_mean_size": 80.6, "mean_absolute_difference_in_changes_between_members_as_percent_of_their_mean_size": 15.9}, "HSE06, relaxed against r²SCAN": {"on_each_member's_sign": {"agree": 7, "disagree": 0, "too_close_to_tell": 1}, "on_each_pair's_order": {"agree": 25, "disagree": 0, "too_close_to_tell": 3}, "mean_difference": 0.11, "mean_absolute_difference_as_percent_of_the_mean_size": 23.7, "mean_absolute_difference_in_changes_between_members_as_percent_of_their_mean_size": 9.9}}}, {"quantity": "the formation energy at charge −2, in eV", "methods_and_checks": ["Plane-wave PAW DFT in our DFT code, in periodic amorphous cells of about 72 metal atoms that a learned potential quenched and r²SCAN relaxed. r²SCAN found the structures, and the hybrids are single points there. DD-PBE0 has 1/ε∞ of exact exchange, and HISS is a double range-separated hybrid. Each site is an O that was chosen beside its cell's widest void. \"HSE06, relaxed\" is no single point, but has each structure converged again in HSE06. At each charge DFT relaxed starting structures about the site. Where a first round of those gave a form of the wanted sort, with an even number of electrons, a learned potential proposed more. The lowest form of that sort was taken, which needn't be the lowest in the cell. Where hops were searched, it then settled, step by step, into any lower minimum that it reaches with its charge kept, either over less than 0.2 eV or, if that minimum is no hop away, by a way no higher than its lowest hop. The film wasn't annealed about it. The two added O stay bonded: as a molecule at 0, a superoxide at −1 and a peroxide at −2. Unlike other even forms, the molecule was relaxed with spin, as a triplet, and has to keep at least 1.4 of its spin of 2 on its own atoms. Two separate added O may lie lower, and so may the charge −4, as two oxide ions. The first starts lay within about 3.5 Å of the chosen O, and were followed wherever they relaxed to. No dispersion correction was added, which would lower a molecule's energy in the film. Its turning and rattling are treated as harmonic vibrations, which is crude in a wide void. A formation energy has the Fermi level at the same method's conduction edge, counts O from ½O₂ at rest, and has Kumagai and Oba's correction for a charge's images. A level (q/q′) is the Fermi level at which those charges' lowest forms tie. Unless they say otherwise, levels are counted from the same method's conduction edge in the perfect cell, with its atoms at rest, so a positive one is in the band. The valence edge is that cell's highest filled level, and a level under it means that the holes would rather be in the band. Two charges' forms may lie at different places, and what is calculated from both then includes the energy of that move. A site that has no such form, as one that traps nothing, has no value. At 30 sites of ten such defects in three compositions, r²SCAN's search was repeated with up to twice the starts and other random shakes. Of their 55 forms, 51 kept their energy within 0.05 eV. The other four differed by 0.3 to 0.5 eV (20 to 35% of r²SCAN's mean gap), two each way, so a search can miss a lower form. In cells four times as large, relaxed again in r²SCAN at the lower cutoff and with no new search, 55 formation energies moved by 0.13 eV, and 39 levels by 0.12 (root mean squares; both about 9% of that gap). Those of charged added O, of two holes and of two trapped electrons moved by up to 0.5. At the same structures, 16 r²SCAN levels differed in VASP by 0.04 eV, and 47 formation energies by 0.08 (root mean squares; 3 and 6% of that gap). From each method's conduction edge, 27 two-electron levels of added O, and of N, F or Cl in an O's place, lay on average 0.60 eV higher in r²SCAN than in the RPA with G₀W₀'s edge, and 0.42 higher in HSE06 (20 and 14% of G₀W₀'s gap). DD-PBE0's and HISS's differed from the RPA's by 2 and 4% of it (root mean squares). No energy or level of this defect in an amorphous film was compared with a measurement, so those and their trends with composition are unchecked. We found no sound measured energy of a peroxide of In, Ga or Zn. In crystals, the enthalpies of making Li₂O₂, SrO₂ and BaO₂ from their metals' oxides and O₂ were compared with measured ones, at 298 K and with r²SCAN's harmonic modes. HSE06's were too high by 0.29 eV for each added O (a root mean square; 49% of their size), which misses our bar of 0.2 eV, DD-PBE0's by 49%, HISS's by 41% and r²SCAN's by 27%. HSE06's changes between metals were off by 17% of the measured changes, within our bar of 50%. HSE06's gap of amorphous InGaZnO₄ is 21% under measured ones, and DD-PBE0's and HISS's are 8 to 9% over."], "members": [{"member": "cell 1, site 133", "r²SCAN": -0.75, "HSE06": -0.82, "DD-PBE0": -1.93, "HISS": -1.78, "HSE06, relaxed": -0.87}, {"member": "cell 2, site 154", "r²SCAN": -1.05, "HSE06": -1.22, "DD-PBE0": -2.33, "HISS": -2.25, "HSE06, relaxed": -1.28}, {"member": "cell 3, site 82", "r²SCAN": -0.77, "HSE06": -0.84, "DD-PBE0": -1.95, "HISS": -1.83, "HSE06, relaxed": -0.91}, {"member": "cell 4, site 153", "r²SCAN": -1.08, "HSE06": -1.09, "DD-PBE0": -2.18, "HISS": -1.99, "HSE06, relaxed": -1.15}, {"member": "cell 5, site 94", "r²SCAN": -1.61, "HSE06": -1.71, "DD-PBE0": -2.8, "HISS": -2.65, "HSE06, relaxed": -1.78}, {"member": "cell 6, site 110", "r²SCAN": -1.1, "HSE06": -1.21, "DD-PBE0": -2.32, "HISS": -2.19, "HSE06, relaxed": -1.3}, {"member": "cell 7, site 178", "r²SCAN": -0.64, "HSE06": -0.68, "DD-PBE0": -1.76, "HISS": -1.61, "HSE06, relaxed": -0.73}, {"member": "cell 8, site 104", "r²SCAN": -1.54, "HSE06": -1.6, "DD-PBE0": -2.69, "HISS": -2.49, "HSE06, relaxed": -1.65}], "agreement": {"margin": 0.05, "all methods": {"on_each_member's_sign": {"agree": 8, "disagree": 0}, "on_each_pair's_order": {"agree": 24, "disagree": 0, "too_close_to_tell": 4}}, "HSE06 against r²SCAN": {"on_each_member's_sign": {"agree": 8, "disagree": 0}, "on_each_pair's_order": {"agree": 24, "disagree": 0, "too_close_to_tell": 4}, "mean_difference": -0.0787, "mean_absolute_difference_as_percent_of_the_mean_size": 7.4, "mean_absolute_difference_in_changes_between_members_as_percent_of_their_mean_size": 13.5}, "DD-PBE0 against r²SCAN": {"on_each_member's_sign": {"agree": 8, "disagree": 0}, "on_each_pair's_order": {"agree": 24, "disagree": 0, "too_close_to_tell": 4}, "mean_difference": -1.18, "mean_absolute_difference_as_percent_of_the_mean_size": 110.3, "mean_absolute_difference_in_changes_between_members_as_percent_of_their_mean_size": 16.0}, "HISS against r²SCAN": {"on_each_member's_sign": {"agree": 8, "disagree": 0}, "on_each_pair's_order": {"agree": 24, "disagree": 0, "too_close_to_tell": 4}, "mean_difference": -1.03, "mean_absolute_difference_as_percent_of_the_mean_size": 96.6, "mean_absolute_difference_in_changes_between_members_as_percent_of_their_mean_size": 25.6}, "HSE06, relaxed against r²SCAN": {"on_each_member's_sign": {"agree": 8, "disagree": 0}, "on_each_pair's_order": {"agree": 24, "disagree": 0, "too_close_to_tell": 4}, "mean_difference": -0.141, "mean_absolute_difference_as_percent_of_the_mean_size": 13.2, "mean_absolute_difference_in_changes_between_members_as_percent_of_their_mean_size": 15.9}}}]}